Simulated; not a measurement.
{"formula": "CaGeO3", "space_group": "C2/c", "property": "band gap under pressure", "method": {"name": "r²SCAN, from cells of slightly less and more volume with the shape and atoms relaxed, at 0 K", "program": "dft", "known_error": "In our tests of r²SCAN on nine mostly stiff crystals without moments, the gap's dE/d ln V was on average 1.0 eV from the measured one and its dE/dP 7 meV per GPa, though a soft crystal's error per GPa can be many times that."}, "notes": ["The remaining notes are on the crystal's structure and ground state.", "The gap in r²SCAN is typically 20 to 30% too narrow, by our tests."], "values": {"gap_slope_with_pressure_meV_per_GPa": 40.1, "gap_slope_with_log_volume_eV": -3.68, "least_direct_gap_slope_with_log_volume_eV": -3.65, "hydrostatic_bulk_modulus_GPa": 91.7}, "measured": ["Measured on CaGeO3 (orthorhombic perovskite, Pnma): bulk modulus 194 GPa (single crystal, high-pressure single-crystal X-ray diffraction).", "Measured on CaGeO3 (perovskite, Pnma): bulk modulus 198 GPa (isotropic aggregate).", "Measured on CaGeO3 (perovskite): bulk modulus 198 GPa (adiabatic aggregate value)."], "structure": {"cell": {"a": 10.373, "b": 9.636, "c": 5.481, "beta": 102.03}, "sites": [["Ca", "4e", 0, 0.0959, 0.25], ["Ca", "4e", 0, 0.6958, 0.25], ["Ge", "8f", 0.2107, 0.4065, 0.2691], ["O", "8f", 0.1194, 0.0997, 0.6559], ["O", "8f", 0.1278, 0.2629, 0.139], ["O", "8f", 0.1493, 0.457, 0.5432]], "relaxed_in": "r²SCAN", "starting_structure": "a calculated one from the Alexandria database"}, "ground_state": {"method": "r²SCAN", "program": "dft", "energy_above_hull_meV_per_atom": 14, "band_gap_eV": 3.83, "magnetic_order": "none"}, "notes_on_the_results": {"notes": ["With 2% less and more volume (steps of 0.02 in ln V), and the shape and atoms relaxed, the pressure changes by +1.89 and −1.78 GPa, which is a bulk modulus of 91.7 GPa. Each 1% of volume changes a by 0.20%, b by 0.57% and c by 0.24%, and the angles too.", "The r²SCAN gap changes by +74 meV when squeezed and by −73 meV when stretched, so dE/d ln V is −3.68 eV and dE/dP is 40.1 meV per GPa.", "The least direct gap changes by +72 meV when squeezed and by −74 meV when stretched, so its dE/d ln V is −3.65 eV and its dE/dP is 39.8 meV per GPa.", "The remaining notes are on the crystal's structure and ground state.", "The crystal lies 14 meV per atom above another structure of this formula, one from the Materials Project in space group I4_1/a."]}, "run_times": {"this_property": ["r²SCAN relaxation in a fixed cell, 9 runs (20 atoms, 144 k-points): from 11 s (2 steps) to 20 s (6 steps) on 16 vCPUs, summing to 2.3 min.", "r²SCAN single point with band energies, 3 runs (20 atoms, bands at 60 k-points): from 8 s (40 k-points) to 11 s (36 k-points) on 16 vCPUs (AMD EPYC), summing to 27 s.", "Together these used 45 vCPU-minutes."]}}